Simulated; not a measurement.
{"formula": "AgCuMgF6", "space_group": "P-31c", "property": "effective masses", "method": {"name": "r²SCAN without spin–orbit coupling or phonons, as the bare bands' conductivity masses, averaged over each edge's carriers at 300 K", "program": "The DFT code and BoltzTraP2 26.3.1", "known_error": "We have no test on magnets or on bands as narrow as its electrons' and holes', whose masses depend strongly on the functional, and whose real carriers often hop as small polarons."}, "notes": ["A carrier's mass is the harmonic mean over directions.", "The distance to the next band is the least at one k-point, among the states within 0.1 eV of the edge.", "The moments are held in their order, which a real crystal may have lost at 300 K. Another order, even of nearly the same energy, can halve or double a heavy mass.", "Values are capped at 50 mₑ. A heavier mass is only rough, and the interpolation's noise can make it far too light.", "Coordinates of k are in the reciprocal axes of the conventional cell.", "The remaining notes are on the crystal's structure and ground state.", "r²SCAN can choose the wrong magnetic order, or give one to a crystal that really has none."], "caution": "Some of these results are doubtful; see the notes after them.", "structure": {"cell": {"a": 5.161, "c": 9.899}, "sites": [["Ag", "2b", 0, 0, 0], ["Cu", "2c", "1/3", "2/3", 0.25], ["Mg", "2d", "2/3", "1/3", 0.25], ["F", "12i", 0.0098, 0.3678, 0.1436]], "relaxed_in": "r²SCAN", "starting_structure": "a calculated one from the Alexandria database"}, "values": {"electron_mass_mₑ": 9.0, "electron_masses_by_direction_mₑ": {"in the ab plane": 6.0, "along c": "over 50"}, "electron_density_of_states_mass_mₑ": 12, "effective_density_of_conduction_states_at_300_K_per_cm3": 1e+21, "conduction_bottom_at": "near k = (0.33, 0.33, 0.27)", "distance_to_the_next_conduction_band_of_its_spin_eV": 0.09, "hole_mass_mₑ": 3.4, "hole_masses_by_direction_mₑ": {"in the ab plane": 3.9, "along c": 2.6}, "hole_density_of_states_mass_mₑ": 4.6, "effective_density_of_valence_states_at_300_K_per_cm3": 2.5e+20, "valence_top_at": "near k = (0.33, 0.33, 0.27)", "distance_to_the_next_valence_band_of_its_spin_eV": 0.03}, "ground_state": {"method": "r²SCAN", "program": "dft", "energy_above_hull_meV_per_atom": 26, "magnetic_order": "antiferromagnetic", "kind_of_order_is_decided_in_this_method": false}, "notes_on_the_results": {"notes": ["Electrons, whose edge lies at a point near k = (0.33, 0.33, 0.27): 6.05 mₑ in the ab plane and 300 along c, with a harmonic mean of 8.98. Their density-of-states mass, with all bands and valleys, is 11.7 mₑ. At the edge's own wavevector, the next band of its spin lies 0.22 eV higher. Among the states within 0.1 eV of the edge, that vertical distance falls to about 0.09 eV.", "The gap of these bands, 0.42 eV, is well under HSE06's, 1.20, but HSE06 can overstate the gaps of such compounds, so either may be the nearer.", "The real crystal may be a metal, without these band edges.", "The remaining notes are on the crystal's structure and ground state.", "The magnetic order is undecided, since the lowest states are too close to rank with confidence.", "The gap depends on the order: in r²SCAN and on the same k-points, another state, with a net moment of 2.0 μB per formula unit, has a gap that is 0.14 eV narrower.", "Without a U, the gap in r²SCAN of a compound with moments on an open d shell can be several times too narrow."]}, "run_times": {"this_property": ["r²SCAN single point with band energies, 6 runs (18 atoms, 196 k-points, spin-polarised): from 15 s (bands at 2 k-points) to 71 s (bands at 320 k-points) on 16 vCPUs (AMD EPYC), summing to 3.9 min.", "BoltzTraP2, band interpolation and Boltzmann transport (18 atoms, 12 bands, 217 irreducible k-points): 10 s on 4 vCPUs (AMD EPYC).", "Together these used 63 vCPU-minutes."]}}